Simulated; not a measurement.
{"formula": "CsMgVBr6", "space_group": "C2", "property": "magnetic ground state among collinear orders", "method": {"name": "r²SCAN+U+rVV10 (U = 1 eV on V)", "program": "dft", "known_error": "On oxides and halides with a U in our tests, it told rightly whether a magnet has a net moment or is an antiferromagnet in 158 of 184, missed measured ordered moments by 0.3 μB on average, and gave an order to 10 of 11 that really have none. Its competing phases and elements may have used any of our builds. Put on one zero, their energies agreed within 0.13 meV per atom in nine of ten, but about one magnetic run in fifty ended in another state."}, "notes": ["The moments are spins alone, and a site's is that within a sphere whose radius is about 0.4 of its atom's shortest bond.", "The crystal's structure is within 0.1 Å of space group P312.", "In our tests on five chlorides and bromides, the gap in r²SCAN with a U was up to 1.5 eV too narrow.", "With a U, an order of the d orbitals can distort a crystal far more than it really does."], "caution": "Some of these results are doubtful; see the notes after them.", "values": {"magnetic_order": "ferromagnetic", "kind_of_order_is_decided_in_this_method": false, "net_moment_μB_per_formula_unit": 2.0, "magnetisation_T": 0.073, "site_moments_μB": {"V": 1.85}, "list_of_orders": [{"order": "spins opposed in 2/3 of the V–V pairs at 6.71 Å and all at 8.13 Å", "energy_meV_per_magnetic_atom": -0.1}, {"order": "spins opposed in 2/3 of the V–V pairs at 6.71 Å and none at 8.13 Å", "energy_meV_per_magnetic_atom": -0.1}, {"order": "spins opposed in none of the V–V pairs at 6.71 Å and all at 8.13 Å", "energy_meV_per_magnetic_atom": 0.0}, {"order": "parallel spins", "energy_meV_per_magnetic_atom": 0}]}, "structure": {"cell": {"a": 6.708, "b": 11.632, "c": 8.132, "beta": 90.25}, "sites": [["Cs", "2a", 0, 0, 0], ["Mg", "2b", 0, 0.3331, 0.5], ["V", "2b", 0, 0.6675, 0.5], ["Br", "4c", 0.1295, 0.5052, 0.6852], ["Br", "4c", 0.1735, 0.8137, 0.683], ["Br", "4c", 0.1894, 0.1787, 0.6822]], "relaxed_in": "r²SCAN+U+rVV10 (U = 1 eV on V)", "starting_structure": "a calculated one from the Alexandria database"}, "ground_state": {"method": "r²SCAN+U+rVV10", "program": "dft", "energy_above_hull_meV_per_atom": 54}, "notes_on_the_results": {"notes": ["By their coarse meshes of k-points, the list's energies can be several meV off.", "The lowest orders that were compared lie within 1 meV per magnetic atom of each other, so in this method the crystal would order only below about 10 K, if at all, unless other pairs of spins couple more strongly.", "The crystal's relaxation began in space group P312 with 9 atoms in the primitive cell, and didn't keep that symmetry.", "The magnetic order is undecided, since the lowest states are too close to rank with confidence. One of them has opposed spins and no net moment, and the values are for another.", "No state is clearly lower than this one, of those found from seven collinear starts. The list's distances and energies, per V, are from rougher runs with fewer k-points, on the structure relaxed from parallel spins. With the full k-points, and relaxed only where that promised a gain, the best other state lies 0.1 meV per V lower. That is so slight that parallel spins are shown by convention. The gap depends on the order: in r²SCAN+U+rVV10 and on the same k-points, another state, with opposed spins and no net moment, has a gap that is 0.12 eV wider. The list leaves out the state without moments, which lies at +1922.", "The electrons with a U may settle in several states, and this is the lowest that a search found in this cell. The orbitals with a U have less symmetry than the starting structure, and the atoms were free to follow. A run that starts from free atoms' orbitals, with high parallel spins, ends instead in a metal. That lies 40 meV per atom above the lowest state that a search of the orbitals finds, with both on a starting guess that a learned potential had relaxed and DFT hadn't."]}}